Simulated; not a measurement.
{"subject": "Segregation of Sn in place of W to the (211) twin boundary of WSi2 (C11b)", "series": ["Guests in place of W at the (211) twin boundary of WSi2 (C11b), in which the guest changes", "Sn in place of W at the grain boundaries of WSi2 (C11b), in which the boundary changes"], "method": "Plane-wave PAW r²SCAN, at a cutoff of 330 eV, with no spin–orbit coupling, zero-point energy or entropy. The periodic cell has 162 sites and one guest for every 0.85 nm² of the boundary, 8.4 Å from its images. Its size is fixed, and its second boundary, whose atoms are held, is 12.9 Å away. The learned potential PET-MAD proposed forms at the boundary from 29 starts. r²SCAN relaxed 3 of those forms, mostly the likeliest to be lowest. The perfect crystal, in a cell of 81 sites, was searched likewise. Throughout, the perfect crystal included, the guest replaces one W atom. It may prefer another sort of site, which isn't compared here. A guest beside a vacancy wasn't tried, and a large one may lie lower there. Relaxations ran to 0.015 eV/Å, looser than the program's default, on 4 k-points with a Gaussian smearing of 0.25 eV. Each energy is a single point on 27 k-points, at a smearing of 0.15 eV, with a search for lower electronic states, extrapolated to no smearing. In those the program solves a few k-points and interpolates to the rest, which isn't its default, and the search's trials take a coarser mesh. The other cells' meshes are about as dense. The other methods are such single points on r²SCAN's lowest structures, scaled to their own volume of WSi2: PBEsol (330 eV, lengths × 0.9988) and RPBE (330 eV, lengths × 1.011). Neighbours are an element's atoms up to 1.25 times as far as its nearest. A Bader charge is left out where the program warned that the basins are ill-defined. A segregation energy is a form's energy less that of the guest's lowest form in the perfect crystal, so a negative one means that the boundary binds it. The perfect crystal's lowest form was also relaxed in r²SCAN in a cell of 432 sites. That changes its lowest energy by -0.55 eV in r²SCAN, -0.41 eV in PBEsol and -0.39 eV in RPBE, and the segregation energies count from there. Whether the guest would dissolve or precipitate isn't tested.", "known_errors": "In our tests on 6 cases in conducting compounds, twice the area moved the lowest segregation energy by 0.03 eV on average (3% of the mean size, and at most 0.05 eV), and the change in the work of separation by 0.02 eV on average (2% of the mean size, and at most 0.03 eV). Harder searches on other potentials found a form over 0.05 eV lower, in the bulk or at the boundary, in 1 of 20 random cases, and on the faces in 1 of 20. The wider cells were of NiAl, RuAl and TiN, the searches were in those, ZrN and TaN, and neither had a silicide or an antisite. In MoSi2 and WSi2 a defect's energy can converge slowly with the cell's size. So a weak binding's sign may differ at a lower coverage. ", "lab_check": "Too few measurements could be compared to pass or fail our segregation energies in conducting compounds. Against the only one, a loosely measured free energy in NiAl, r²SCAN bound the guest too strongly, by 438% of the measured size.", "clean_boundary": {"method": "r²SCAN", "crystal": "C11b", "disorientation_deg": 42.16, "energy_J_m2": 1.596, "excess_volume_A": 0.22, "work_of_separation_J_m2": 3.33, "roomiest_hole_radius_A": 2.23, "roomiest_hole_radius_in_the_bulk_A": 1.74, "repeat_in_coincidence_cells": 1, "found_by": "A search of 1,173 trials on interatomic potentials, ranked by the learned PET-MAD, varied the grains' slide, the boundary's number of atoms and its repeat, at the crystal's composition. r²SCAN relaxed the lowest candidates, and this is the lowest of those that ended soundly, or the simplest that ties with it."}, "in_the_perfect_crystal": [{"form": "in place of W", "r²SCAN": {"site_without_the_guest": {"neighbours": "10 Si at a mean 2.61 Å and 4 W at a mean 3.21 Å", "Voronoi_volume_A3": 13.4}, "guest_to_neighbours_A": {"Si": [2.7, 2.71, 2.76, 2.76, 2.76, 2.76, 2.76, 2.76, 2.76, 2.76], "W": [3.23, 3.24, 3.24, 3.24]}, "guest_Voronoi_volume_A3": 15.4, "largest_move_of_the_host_A": 0.16, "guest_Bader_charge_e": 0.52}}], "at_the_boundary": [{"form": "in place of W, 1.2 Å from the plane", "such_places_per_nm2": 7.02, "r²SCAN": {"site_without_the_guest": {"neighbours": "9 Si at a mean 2.59 Å and 4 W at a mean 3.21 Å", "Voronoi_volume_A3": 14.1}, "guest_off_that_site_A": 0.65, "guest_to_neighbours_A": {"Si": [2.64, 2.69, 2.7, 2.72, 2.74, 2.96, 3.01, 3.03, 3.26, 3.3], "W": [2.91, 2.93]}, "guest_Voronoi_volume_A3": 17.2, "largest_move_of_the_host_A": 0.76, "guest_Bader_charge_e": 0.42, "segregation_energy_eV": -2.44}}, {"form": "in place of W, on the plane (the roomiest site)", "such_places_per_nm2": 3.51, "r²SCAN": {"site_without_the_guest": {"neighbours": "10 Si at a mean 2.65 Å and 4 W at a mean 3.30 Å", "Voronoi_volume_A3": 14.5}, "guest_to_neighbours_A": {"Si": [2.56, 2.65, 2.65, 2.66, 2.82, 2.84, 2.84, 2.99, 3.0, 3.01], "W": [3.21, 3.21, 3.6, 3.61]}, "guest_Voronoi_volume_A3": 16.6, "largest_move_of_the_host_A": 0.38, "guest_Bader_charge_e": 0.4, "segregation_energy_eV": -1.29}}, {"form": "in place of W, 3.0 Å from the plane (the tightest site)", "such_places_per_nm2": 7.02, "r²SCAN": {"site_without_the_guest": {"neighbours": "9 Si at a mean 2.59 Å and 4 W at a mean 3.22 Å", "Voronoi_volume_A3": 13.8}, "guest_off_that_site_A": 0.33, "guest_to_neighbours_A": {"Si": [2.61, 2.66, 2.74, 2.79, 2.79, 2.8, 2.83, 2.91, 2.97, 3.11], "W": [3.03, 3.08, 3.39, 3.44]}, "guest_Voronoi_volume_A3": 16.2, "largest_move_of_the_host_A": 0.33, "segregation_energy_eV": -1.15}}], "lowest_form": {"segregation_energy_eV": {"r²SCAN": -2.44, "PBEsol": -2.36, "RPBE": -2.31}, "agreement": "The methods agree on the sign. In r²SCAN, PBEsol and RPBE the boundary binds the guest. They span 0.13 eV, or 5% of the largest."}, "cohesion": {"method": "The cell is parted at the weakest cut that was found for the clean boundary (others may be as weak) by 13 Å of vacuum, with a dipole correction, and relaxed. The change in the work of separation is the guest's energy on the faces less that in its lowest form at the boundary (Rice and Wang's measure), so a positive one strengthens it and a negative one embrittles it. This is ideal brittle parting, with no plasticity, and it matters only as far as the guest gathers there. r²SCAN relaxed 3 of the potential's forms on the faces.", "lab_check": "Too few measurements could be compared to pass or fail our changes to cohesion in conducting compounds. r²SCAN had the right sign for 0 of 2 guests that mechanical tests find to strengthen NiAl's boundaries, or for 2 of 2 with the guest left where the cut finds it. No other compound was checked.", "with_the_guest_in_its_lowest_form_on_or_just_under_either_face": {"form": "in place of W, 0.3 Å beyond the outermost plane of a face that ends in Si", "r²SCAN": {"site_without_the_guest": {"neighbours": "7 Si at a mean 2.55 Å and 2 W at a mean 3.13 Å"}, "guest_off_that_site_A": 1.18, "guest_to_neighbours_A": {"Si": [2.76, 2.91, 2.92, 3.1, 3.16, 3.38], "W": [3.01]}, "largest_move_of_the_host_A": 1.14, "guest_Bader_charge_e": 0.35, "change_in_work_function_eV": -0.02, "segregation_energy_eV": -6.1}, "change_in_work_of_separation_eV_per_guest": {"r²SCAN": -3.66, "PBEsol": -3.57, "RPBE": -3.46}, "at_this_coverage": {"r²SCAN": {"J_m2": -0.69, "percent_of_the_clean_work": -20.6}}, "agreement": "The methods agree on the sign. In r²SCAN, PBEsol and RPBE it lowers the work of separation of the boundary. They span 0.20 eV, or 5% of the largest."}, "with_the_guest_left_where_that_cut_finds_it": "the same form"}, "structure": {"about": "The lowest form at the boundary, relaxed in r²SCAN, in Å, from the guest outwards. The boundary is normal to z.", "cell": [[9.336, 3.967, 0.0], [-2.873, 7.935, 0.0], [0.0, 0.0, 25.862]], "atoms": "Sn 0.00 0.00 0.00; Si -0.51 -2.59 0.10; Si 1.63 -0.94 1.93; Si 2.03 1.78 0.09; Si -1.55 1.90 1.17; Si 0.26 -1.46 -2.30; W -0.55 0.25 2.85; W 2.37 0.01 -1.72; Si 0.24 1.12 -2.73; Si -2.69 -1.11 -0.78; Si -0.50 2.90 -0.72; Si -2.69 1.40 -1.19; Si 1.56 1.65 2.39; Si -0.54 -2.32 2.45; W -1.90 -0.26 -3.10; Si 2.36 -2.54 -1.17; W -3.52 0.45 1.26; W 3.81 0.40 1.29; W 1.60 -3.53 1.31; Si 2.41 2.58 -2.21; Si -3.59 -2.05 1.24; Si -1.94 -2.83 -2.63; Si -0.54 2.82 3.25; W 0.25 -3.96 -1.77; Si -2.69 -1.12 3.26; Si 3.64 -2.10 1.22; W 1.69 4.20 -0.35; W -2.67 -3.74 -0.35; W 0.96 -0.53 -4.56; Si -1.93 2.28 -3.61; Si 4.54 -1.14 -0.76; W 2.35 -0.01 4.18; Si -2.72 1.42 3.70; W 0.23 3.68 -3.08; Si 4.54 1.42 -1.21; Si 0.20 -1.41 4.71; Si 3.53 3.19 1.42; Si 3.11 -1.68 -3.60; Si -0.88 -4.79 1.40; W -4.79 0.01 -1.75; Si 2.34 -2.59 3.76; Si 3.10 0.87 -4.05; Si 0.96 -3.11 -4.07; Si 0.19 1.14 5.13; W 1.62 4.20 2.85; W -2.71 -3.72 2.84; Si -1.20 -1.93 -5.01; Si 0.96 2.05 -5.01; Si -1.20 0.62 -5.48; Si -4.08 -1.67 -3.60; Si 4.53 -1.15 3.28; Si -5.50 1.63 0.03; W 0.20 -3.96 4.20; Si -4.09 0.88 -4.03; Si 2.37 2.56 4.68; W -1.95 -0.26 5.60; Si 4.46 1.41 3.70; W 5.24 -0.25 -3.10; Si -1.89 -5.37 -2.19; Si -1.97 -2.83 5.13; Si 2.38 5.12 -2.64; Si -5.56 1.64 2.47; W -4.83 -0.01 4.21; W 3.09 3.45 -4.54; W -1.21 -4.49 -4.54; W 0.21 3.70 5.61; Si -1.95 2.30 6.09; W -3.35 -0.78 -5.91; W -1.20 3.19 -5.93; Si 1.68 -2.18 -6.45; Si 3.08 -1.67 6.10; Si 1.67 0.36 -6.87; W 0.93 -0.52 7.02; W 3.83 -0.78 -5.93; Si 0.95 4.58 -5.47; Si -3.36 -3.35 -5.47; Si 0.92 -3.10 6.53; Si 3.08 0.87 6.56; Si -1.94 -5.36 4.69; W -0.49 -1.05 -7.35; Si -3.36 1.79 -6.43; Si -4.10 -1.67 6.09; Si 2.35 5.10 5.14; W 5.22 -0.25 5.61; Si 3.83 1.79 -6.43; Si -4.11 0.87 6.53; Si -0.50 -3.61 -6.86; Si 0.93 2.04 7.50; Si -1.23 -1.92 7.49; Si -0.48 1.52 -7.84; Si 5.98 -1.92 -5.00; Si -1.23 0.61 7.95; W 1.66 2.92 -7.35; W 3.08 3.44 7.02; W -1.24 -4.49 7.02; Si -2.64 -2.45 -7.83; Si -2.67 0.09 -8.27; Si 3.82 4.33 -6.86; W -1.22 3.18 8.42; W -3.38 -0.78 8.41; W 2.37 -1.31 -8.74; Si 0.92 4.58 7.96; Si -0.51 4.05 -8.27; W 3.80 -0.79 8.42; Si -3.38 -3.35 7.96; W -2.64 -5.02 -7.35; Si 1.66 -2.18 8.92; Si 4.54 -2.45 -7.84; Si 4.51 0.09 -8.27; Si 1.64 0.36 9.35; W -2.65 2.66 -8.73; Si 0.26 -2.72 -9.25; Si 2.42 1.25 -9.26; Si -3.37 1.79 8.92; Si 0.24 -0.17 -9.70; Si 5.96 -1.92 7.50; Si 3.81 1.79 8.92; W -0.50 -1.05 9.84; Si -0.51 -3.61 9.35; W -4.81 -1.31 -8.73; W 1.65 2.91 9.84; W 0.24 2.43 -10.12; W -1.91 -1.54 -10.12; Si -0.50 1.52 10.32; Si -4.76 1.25 -9.25; Si 2.39 3.79 -9.70; Si -1.95 1.04 -10.47; Si -1.92 -4.14 -9.70; Si -2.65 -2.45 10.32; Si 3.80 4.33 9.35; Si -2.68 0.09 10.76; Si 3.08 -2.93 -10.47; W -2.66 -5.02 9.84; Si -0.52 4.05 10.76; W 5.27 -1.54 -10.12; Si 4.53 -2.45 10.32; W 2.36 -1.31 11.22; Si -4.10 -2.93 -10.47; Si 4.50 0.09 10.76; Si 1.20 0.76 -11.69; W -2.66 2.66 11.22; W 1.03 -1.74 -11.69; Si 2.41 1.25 11.74; Si 0.26 -2.72 11.73; Si -0.95 -3.21 -11.69; Si 0.24 -0.17 12.18; Si 3.43 -0.51 -11.69; W -4.82 -1.31 11.22; Si -3.75 -0.51 -11.69; Si -1.59 3.46 -11.69; W 3.18 2.23 -11.69; W -4.00 2.23 -11.69; Si -4.77 1.25 11.73; W 0.24 2.43 12.60; W -1.91 -1.54 12.60; Si 2.39 3.79 12.18; Si -1.92 -4.14 12.18; Si 3.36 4.73 -11.69; Si -1.95 1.04 -12.90; Si 3.08 -2.93 -12.90; W 5.27 -1.54 12.60; Si -4.10 -2.93 -12.90"}, "run_times": ["relaxations with the learned potential PET-MAD, which propose the guest's sites, 3 runs (81 to 162 atoms): 80 to 167 s each on 16 vCPUs (AMD EPYC, Intel Xeon).", "r²SCAN relaxation, 15 runs (81 to 162 atoms): 34 to 1,150 s each on 8 vCPUs (AMD EPYC, AMD EPYC 9755, Intel Xeon, Intel Xeon Platinum 8259CL).", "r²SCAN single point, with a search for lower electronic states, in the DFT code, 4 runs (81 atoms): 194 to 256 s each on 8 vCPUs (AMD EPYC).", "PBEsol stresses of the perfect crystal, for its lattice, in the DFT code (3 atoms): 22 s on 16 vCPUs (AMD EPYC).", "PBEsol single point, with a search for lower electronic states, in the DFT code, 4 runs (81 atoms): 82 to 127 s each on 8 vCPUs (AMD EPYC, Intel Xeon).", "RPBE stresses of the perfect crystal, for its lattice, in the DFT code (3 atoms): 25 s on 16 vCPUs (AMD EPYC).", "RPBE single point, with a search for lower electronic states, in the DFT code, 4 runs (81 atoms): 85 to 165 s each on 8 vCPUs (AMD EPYC).", "r²SCAN single point, with a search for lower electronic states, in the DFT code, 3 runs (162 to 432 atoms): 28 to 58 s each on one H100.", "r²SCAN single point, with a search for lower electronic states, in the DFT code, 4 runs (162 atoms): 289 to 813 s each on 16 vCPUs (AMD EPYC, Intel Xeon).", "PBEsol single point, with a search for lower electronic states, in the DFT code, 4 runs (162 to 432 atoms): 18 to 30 s each on one H100.", "PBEsol single point, with a search for lower electronic states, in the DFT code, 2 runs (162 atoms): 17 to 22 s each on one H200.", "RPBE single point, with a search for lower electronic states, in the DFT code, 6 runs (162 to 432 atoms): 17 to 37 s each on one H100.", "r²SCAN single point, with a search for lower electronic states, in the DFT code (162 atoms): 35 s on one H200.", "r²SCAN relaxation (432 atoms): 14 s on one H100."]}